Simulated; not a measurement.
{"property": "how strain changes a hop's barrier", "host": "zinc-blende AlAs", "formula": "AlAs", "defect": "S on a site of As paired with a vacancy of As", "symbol": "S_As–v_As", "method": "Plane-wave PAW DFT, in a supercell of 256 sites with one k-point away from Γ, Gaussian smearing of 0.01 eV and no symmetry, at 0 K and without vibrations, dispersion or spin–orbit coupling. The starts are the lowest form and the highest saddle of the lowest path for long-range travel that a search with elastic bands had found in r²SCAN, without strain and with an older build. That path keeps the vacancy within 5.6 Å of the guest. r²SCAN relaxed the atoms to 0.005 eV/Å without strain, and to 0.01 at each strain of the series. The saddle, to twice those forces, came from a minimum-mode search that tested its curvature and order once but not its ends, and was mostly followed by relaxations across that mode and our own Newton steps along it. HSE06, PBEsol and DD-r²SCAN each moved the atoms again, without strain. Each method has its own lattice and elastic constants, and its cutoff's middle is 450 eV in r²SCAN, 390 eV in HSE06, 390 eV in PBEsol and 450 eV in DD-r²SCAN. DD-r²SCAN is a dielectric-dependent global hybrid on r²SCAN, whose 12.1% of exact exchange is the inverse of r²SCAN's optical permittivity. Each relaxed cell was searched for lower electronic states. A strained one starts from the unstrained structure and magnetic order, so another form may come lower under strain. Dipoles come from the stress less the perfect supercell's, averaged over the defect's own symmetry. Charged formation energies have Kumagai and Oba's correction, with r²SCAN's static permittivity and its slope in the strain. Their dipoles take the band edge's own slope, in place of the program's estimated offset. A barrier is a plain difference of energies.", "known_error": "This kind missed its check against measurements. The main methods missed five measured migration volumes, all small, by 93% of their mean size on average. Only one was in a host with a gap, germanium, where r²SCAN has the right sign but over twice the size. No saddle's anisotropy was checked. A migration volume can depend on the supercell's size, mostly in oxides and Ge. In r²SCAN a larger supercell changed 13 of 77 migration volumes by over 10% and 0.5 Å³, with a median of 19% among those. Ten of them were among the 32 in oxides, and two among the five in Ge.", "definitions": "Strain and stress are positive in tension. The conventional cell's a lies along x and its b in the plane of x and y, and tensors are listed as xx, yy, zz, yz, xz and xy. The elastic dipole is minus the formation energy's slope in the strain, with the atoms' chemical potentials fixed. The relaxation volume is that energy's slope in the pressure, where 1 Å³ is 6.24 meV/GPa. It's the crystal's change of volume at a fixed number of sites. An atom's listed neighbours are only its nearest, and may leave out bonds that are over about a tenth longer. So these volumes and the series leave out the new site that a vacancy's atom may take elsewhere, which its formation volume and enthalpy would include. A charged defect's values depend on where its electrons go, and have the Fermi level tied to the valence band's top unless they name the conduction band. Where a strain splits either edge, dipoles and slopes take its mean. The barrier is the saddle's energy over the lowest form's, which needn't lie beside it, and leaves out the defect's formation. The migration dipole is the saddle's less the mean over the lowest form's orientations, and a positive migration volume means that pressure raises the barrier. Under biaxial strain the crystal is a film on the named plane with a free face, and under uniaxial stress a bar along the named direction with free sides, both by linear elasticity. Slopes are for the printed orientation under each equivalent plane or direction. The series takes at each sign the one that lowers the energy most, as if the defect could turn, and does so for the form and the saddle separately, so it gives the easiest copy of this hop, which needn't be enough for long-range travel. The barrier's slopes hold only while a strain splits the lowest form's orientations by less than kT.", "notes": ["The guest and the vacancy have formal charges of one sign, so the pair may not stay together.", "This charge needn't be the stable one at a given Fermi level.", "The series changes the barrier by more than the margin at which the search met another saddle on this path. No such rival was strained, so at the larger strains this needn't be the barrier to travel.", "HSE06 has no value for the lowest form, since an atom moved 0.38 Å from r²SCAN's structure.", "At a biaxial strain of -2% in r²SCAN, the lowest form may have changed its form, as an atom moved 0.38 Å.", "At a biaxial strain of -1% in r²SCAN, the lowest form may have changed its form, as an atom moved 0.33 Å.", "At a uniaxial strain of -1% in r²SCAN, the lowest form may have changed its form, as an atom moved 0.36 Å.", "PBEsol has no value for the saddle, since its spin was shared out differently.", "At a biaxial strain of -2% in r²SCAN, the saddle may have changed its form, as an atom moved 0.31 Å."], "host_crystal": {"space_group": "F-43m", "a_b_c_Å": {"r²SCAN": [5.679, 5.679, 5.679], "HSE06": [5.683, 5.683, 5.683], "PBEsol": [5.674, 5.674, 5.674], "DD-r²SCAN": [5.668, 5.668, 5.668]}, "volume_per_atom_Å3": {"r²SCAN": 22.89, "HSE06": 22.94, "PBEsol": 22.84, "DD-r²SCAN": 22.76}, "bulk_modulus_GPa": {"r²SCAN": 76, "HSE06": 76, "PBEsol": 72, "DD-r²SCAN": 78}, "elastic_constants_in_r²SCAN_GPa": {"C11": 116, "C12": 55, "C44": 58}, "band_gap_eV": {"r²SCAN": 1.81, "HSE06": 2.09, "PBEsol": 1.34, "DD-r²SCAN": 2.34}, "gap_under_pressure_meV_per_GPa": {"r²SCAN": -19.6, "HSE06": -21.4, "PBEsol": -23.3, "DD-r²SCAN": -18.2}}, "lowest_form": {"charge": 2, "net_spin_μB": 0, "structure_in_r²SCAN": {"point_group_within_0.04_Å": "m", "in_words": "One S has 4 Al at 2.44 to 2.52 Å, and lies on a site of As, which in the perfect crystal has 4 neighbours at a mean 2.46 Å. A site of As, which in the perfect crystal has 4 neighbours at a mean 2.46 Å, is empty, with 1 Al at 2.09 Å, 2 Al at 2.39 to 2.40 Å and 1 Al at 2.84 Å from its middle. The host's other largest moves are Al by 0.38 Å and Al by 0.38 Å.", "nearest_atoms_Å": ["S 1.41 -1.41 0.01", "Al -0.17 0.17 -1.15", "Al -2.74 -0.02 1.35", "Al 0.03 2.75 1.35", "Al 2.87 -0.03 1.40", "Al 0.03 -2.87 1.40", "Al 2.84 -2.84 -1.43", "Al -3.05 3.05 -1.65"]}, "Bader_charges_and_volumes_in_r²SCAN": "S -1.67 e and 33.2 Å³; the perfect host's Al +2.11 e and 7.2 Å³; the perfect host's As -2.11 e and 38.6 Å³", "elastic_dipole_eV": {"r²SCAN": [-6.2, -6.2, -8.0, -2.4, 2.4, -1.7], "PBEsol": [-7.2, -7.2, -8.9, -2.1, 2.1, -1.7], "DD-r²SCAN": [-7.4, -4.8, -8.3, -1.1, 4.1, -1.4]}, "relaxation_volume_Å3": {"r²SCAN": -14.4, "PBEsol": -17.3, "DD-r²SCAN": -14.1}, "relaxation_volume_with_the_Fermi_level_at_the_conduction_band_Å3": {"r²SCAN": -20.7, "PBEsol": -24.8, "DD-r²SCAN": -19.9}}, "saddle": {"charge": 2, "net_spin_μB": 0, "structure_in_r²SCAN": {"point_group_within_0.04_Å": "1", "in_words": "One S has 4 Al at 2.43 to 2.47 Å, and lies 0.17 Å from a site of As, which in the perfect crystal has 4 neighbours at a mean 2.46 Å. One Al lies between the sites, with 2 As at 2.35 to 2.45 Å, 1 S at 2.47 Å and 1 Al at 2.77 Å. One As lies between the sites, with 3 Al at 2.35 to 2.52 Å. A site of Al, which in the perfect crystal has 4 neighbours at a mean 2.46 Å, is empty, with 1 As at 2.48 Å and 1 S at 2.54 Å from its middle. A site of As, which in the perfect crystal has 4 neighbours at a mean 2.46 Å, is empty, with 2 Al at 2.44 to 2.57 Å and 1 Al at 2.90 Å from its middle. A site of As, which in the perfect crystal has 4 neighbours at a mean 2.46 Å, is empty, with 3 Al at 2.46 to 2.51 Å from its middle. The host's other largest moves are Al by 0.45 Å and Al by 0.31 Å. The largest moments, in μB, are 0.16 on Al, -0.14 on Al, 0.14 on Al and -0.12 on As.", "nearest_atoms_Å": ["Al 0.92 0.77 0.28", "S 1.98 -1.33 1.04", "As -1.41 0.50 0.09", "Al 3.42 0.02 2.46", "Al -2.52 -2.63 -0.46", "Al -2.44 2.70 -0.57", "As 1.95 1.46 -1.82", "Al 0.69 2.72 2.23", "Al 3.35 -2.75 -0.44", "Al 0.47 -2.76 2.37", "Al -2.48 -0.09 2.25", "Al -2.57 0.08 -3.26", "Al 0.72 -3.06 -3.58"]}, "Bader_charges_and_volumes_in_r²SCAN": "S -1.69 e and 33.8 Å³; Al +1.58 e and 11.8 Å³; As -1.73 e and 38.7 Å³", "elastic_dipole_eV": {"r²SCAN": [7.5, -7.1, -4.6, -1.2, 4.6, 4.3], "HSE06": [6.4, -8.0, -5.8, -0.7, 4.0, 3.7], "DD-r²SCAN": [7.7, -7.2, -4.5, -1.4, 4.7, 4.4]}, "relaxation_volume_Å3": {"r²SCAN": -2.9, "HSE06": -5.2, "DD-r²SCAN": -2.7}, "relaxation_volume_with_the_Fermi_level_at_the_conduction_band_Å3": {"r²SCAN": -9.2, "HSE06": -12.1, "DD-r²SCAN": -8.5}}, "hop": {"largest_moves_between_its_ends": "As by (0.0, 2.6, 2.6) Å", "barrier_eV": {"r²SCAN": 2.3, "DD-r²SCAN": 2.38}, "migration_dipole_eV": {"r²SCAN": [14.4, -0.2, 2.2, -1.2, 4.6, 4.3], "DD-r²SCAN": [14.6, -0.3, 2.3, -1.4, 4.7, 4.4]}, "migration_volume_Å3": {"r²SCAN": 11.5, "DD-r²SCAN": 11.4}, "slopes_of_the_barrier": {"meV_per_%_of_biaxial_strain": {"(0 0 1)": {"r²SCAN": -120, "DD-r²SCAN": -121}, "(0 1 0)": {"r²SCAN": -168, "DD-r²SCAN": -172}, "(1 0 0)": {"r²SCAN": 116, "DD-r²SCAN": 119}}, "meV_per_%_of_strain_under_uniaxial_stress": {"[1 1 0]": {"r²SCAN": -102, "DD-r²SCAN": -104}, "[1 -1 0]": {"r²SCAN": -16, "DD-r²SCAN": -15}, "[1 0 -1]": {"r²SCAN": -36, "DD-r²SCAN": -37}, "[0 1 1]": {"r²SCAN": 70, "DD-r²SCAN": 72}, "[0 1 -1]": {"r²SCAN": 45, "DD-r²SCAN": 45}, "[1 0 1]": {"r²SCAN": -130, "DD-r²SCAN": -133}}}, "classical_rates_with_an_assumed_prefactor_of_1e13_per_s": {"at_400_°C": {"log10_of_hops_per_s": {"r²SCAN": -4.2, "DD-r²SCAN": -4.8}, "factor_at_1_GPa_of_pressure": {"r²SCAN": 0.29, "DD-r²SCAN": 0.29}, "range_of_the_methods_in_decades": 0.6}}}, "agreement_of_the_methods": "Each of the defect's volumes and slopes has 2 to 3 methods. Of the 14 that aren't close to zero, they agree on every sign, and their range is a median 2% of the largest size.", "series_in_r²SCAN": {"hydrostatic_pressure": {"volume_change_%": [-1.5, 0.0, 1.5], "pressure_GPa": [1.17, 0.0, -1.1], "lowest_form": {"mean_distance_from_S_to_its_4_nearest_Al_Å": [2.459, 2.473, 2.487], "mean_distance_from_an_empty_site_of_As_to_its_neighbours_Å": [2.382, 2.428, 2.471]}, "saddle": {"mean_distance_from_S_to_its_4_nearest_Al_Å": [2.441, 2.458, 2.476], "mean_distance_from_an_empty_site_of_As_to_its_neighbours_less_any_that_has_left_its_site_Å": [2.495, 2.558, 2.609]}, "barrier_eV": [2.375, 2.301, 2.214]}, "biaxial_strain_on_(0 0 1)_unless_another_is_named": {"strain_%": [-2.0, -1.0, 0.0, 1.0, 2.0], "stress_GPa": [-2.55, -1.23, 0.0, 1.15, 2.24], "volume_change_per_unit_strain": 1.05, "lowest_form": {"plane": ["(0 1 0)", "(0 1 0)", null, "(0 0 1)", "(0 0 1)"], "mean_distance_from_S_to_its_4_nearest_Al_Å": [2.453, 2.464, 2.473, 2.483, 2.493], "mean_distance_from_an_empty_site_of_As_to_its_neighbours_Å": [2.427, 2.434, 2.428, 2.455, 2.487]}, "saddle": {"plane": ["(1 0 0)", "(1 0 0)", null, "(0 1 0)", "(0 1 0)"], "mean_distance_from_S_to_its_4_nearest_Al_Å": [2.433, 2.446, 2.458, 2.464, 2.471], "mean_distance_from_an_empty_site_of_As_to_its_neighbours_less_any_that_has_left_its_site_Å": [2.461, 2.49, 2.558, 2.581, 2.604]}, "barrier_eV": [2.052, 2.194, 2.301, 2.15, 1.997]}, "uniaxial_stress_along_[1 1 0]_unless_another_is_named": {"strain_%": [-1.0, 0.0, 1.0], "stress_GPa": [-1.2, 0.0, 1.15], "volume_change_per_unit_strain": 0.52, "lowest_form": {"direction": ["[1 0 -1]", null, "[1 -1 0]"], "mean_distance_from_S_to_its_4_nearest_Al_Å": [2.47, 2.473, 2.477], "mean_distance_from_an_empty_site_of_As_to_its_neighbours_Å": [2.453, 2.428, 2.443]}, "saddle": {"direction": ["[0 1 1]", null, "[1 0 1]"], "mean_distance_from_S_to_its_4_nearest_Al_Å": [2.451, 2.458, 2.46], "mean_distance_from_an_empty_site_of_As_to_its_neighbours_less_any_that_has_left_its_site_Å": [2.534, 2.558, 2.572]}, "barrier_eV": [2.29, 2.301, 2.198]}}, "run_times": ["r²SCAN relaxation and search for lower states of the perfect supercell, in the DFT code (256 atoms): 180 s on 32 vCPUs (AMD EPYC).", "r²SCAN relaxation and search for lower states, in the DFT code, 2 runs (255 atoms): 447 to 814 s each on 32 vCPUs (AMD EPYC 9755, Intel Xeon 6975P-C).", "r²SCAN relaxations and searches for lower states under strain of the perfect supercell, in the DFT code, 8 runs (256 atoms): 357 to 1,077 s each on 32 vCPUs (AMD EPYC, AMD EPYC 9755, Intel Xeon).", "r²SCAN relaxations and searches for lower states under strain, in the DFT code (255 atoms): 2,991 s on 32 vCPUs (Intel Xeon 6975P-C).", "r²SCAN saddle search and search for lower states, in the DFT code (255 atoms): 6,136 s on 32 vCPUs (Intel Xeon 6975P-C).", "r²SCAN saddle searches and searches for lower states under strain, in the DFT code (255 atoms): 11,907 s on 32 vCPUs (Intel Xeon 6975P-C).", "HSE06 relaxation and search for lower states of the perfect supercell, in the DFT code (256 atoms): 62 s on one H200.", "HSE06 relaxation and search for lower states, in the DFT code (255 atoms): 86 s on one H100.", "HSE06 saddle search and search for lower states, in the DFT code (255 atoms): 611 s on one H100.", "PBEsol relaxation and search for lower states of the perfect supercell, in the DFT code (256 atoms): 256 s on 16 vCPUs (AMD EPYC).", "PBEsol relaxation and search for lower states, in the DFT code (255 atoms): 396 s on 16 vCPUs (Intel Xeon 6975P-C).", "PBEsol saddle search and search for lower states, in the DFT code (255 atoms): 5,098 s on 16 vCPUs (Intel Xeon Platinum 8488C).", "DD-r²SCAN relaxation and search for lower states of the perfect supercell, in the DFT code (256 atoms): 93 s on one H100.", "DD-r²SCAN relaxation and search for lower states, in the DFT code (255 atoms): 112 s on one H100.", "DD-r²SCAN saddle search and search for lower states, in the DFT code (255 atoms): 309 s on one H100."]}